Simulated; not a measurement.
{"formula": "Cu2Ga2Se3S", "space_group": "C2", "property": "Bader charges", "method": {"name": "r²SCAN, with Bader's analysis of the density", "program": "our DFT code", "known_error": "In our tests on over 100 crystals, our DFT code's and VASP's mean charges of an element differed by 0.01 e in the median, and by about 0.3 e at most, in perchlorates, where our DFT code's match a calculation with all the electrons."}, "notes": ["A Bader charge is not an oxidation state: in a salt it's usually smaller, and in an alloy it also counts how the atoms share the space.", "Our own script averages the atoms' charges, and gives any maximum of the density on a bond between two like atoms of a non-metal or metalloid to those atoms.", "The remaining notes are on the crystal's structure and ground state.", "r²SCAN puts Cu's and Ag's filled d levels too high, so such a compound's gap is typically 0.6 to 1.1 eV too narrow, and can close."], "structure": {"cell": {"a": 12.236, "b": 5.542, "c": 5.526, "beta": 116.52}, "sites": [["Cu", "4c", 0.1178, 0, 0.8518], ["Ga", "4c", 0.1232, 0.4804, 0.3787], ["Se", "2a", 0, 0.7396, 0], ["Se", "4c", 0.2502, 0.735, 0.7567], ["S", "2b", 0, 0.241, 0.5]], "relaxed_in": "r²SCAN", "starting_structure": "a calculated one from the Open Quantum Materials Database"}, "values": {"mean_charges_e": {"Cu": 0.45, "Ga": 1.12, "Se": -0.74, "S": -0.9}, "mean_basin_volumes_Å3": {"Cu": 14.8, "Ga": 14.2, "Se": 28.3, "S": 24.7}}, "ground_state": {"method": "r²SCAN", "program": "our DFT code", "energy_above_hull_meV_per_atom": 4, "magnetic_order": "none"}, "run_times": {"this_property": ["Our DFT code, r²SCAN single point with Bader charges (8 atoms, 245 k-points): 73 s on 4 vCPUs (Intel Xeon)."]}}